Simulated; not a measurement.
{"formula": "Y6IrCu5", "space_group": "Cmmm", "property": "Bader charges", "method": {"name": "r²SCAN, with Bader's analysis of the density", "program": "our DFT code", "known_error": "In our tests on over 100 crystals, our DFT code's and VASP's mean charges of an element differed by 0.01 e in the median, and by about 0.3 e at most, in perchlorates, where our DFT code's match a calculation with all the electrons."}, "notes": ["Sites are numbered by element in the order of the structure's list, and are given only where an element's atoms differ by 0.05 e or more.", "A Bader charge is not an oxidation state: in a salt it's usually smaller, and in an alloy it also counts how the atoms share the space.", "Our own script averages the atoms' charges, and gives any maximum of the density on a bond between two like atoms of a non-metal or metalloid to those atoms.", "Electrons between the atoms, as in an electride, count as an atom's unless the density has a maximum there.", "The values leave out spin–orbit coupling."], "values": {"mean_charges_e": {"Y": 1.54, "Ir": -2.39, "Cu": -1.38}, "charges_of_unlike_sites_e": {"Cu1": -1.3, "Cu2": -1.31, "Cu3": -1.48}, "mean_basin_volumes_Å3": {"Y": 16.1, "Ir": 31.2, "Cu": 23.9}}, "structure": {"cell": {"a": 4.88, "b": 14.674, "c": 6.914}, "sites": [["Y", "4k", 0, 0, 0.2445], ["Y", "8n", 0, 0.3357, 0.2479], ["Ir", "2b", 0.5, 0, 0], ["Cu", "2c", 0.5, 0, 0.5], ["Cu", "4i", 0, 0.1706, 0], ["Cu", "4j", 0, 0.1635, 0.5]], "relaxed_in": "r²SCAN", "starting_structure": "a calculated one from the Alexandria database"}, "ground_state": {"method": "r²SCAN", "program": "our DFT code", "energy_above_hull_meV_per_atom": 21, "magnetic_order": "none"}, "run_times": {"this_property": ["Our DFT code, r²SCAN single point with Bader charges (12 atoms, 360 k-points): 14 s on 16 vCPUs (AMD EPYC)."]}}